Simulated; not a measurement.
{"formula": "NiPd2O2(SeO4)", "space_group": "C2/c", "property": "refractive index and optical absorption", "method": {"name": "r²SCAN+U by independent particles, moved to HSE06's gap, without excitons, local fields, phonons or spin–orbit coupling", "program": "dft", "known_error": "We have no test on magnets, and in our tests on 54 other crystals with direct gaps over 1.2 eV, it missed the refractive index measured below the gap by 3% on average."}, "notes": ["HSE06 can hold up moments and open a false gap in a compound that is really a metal, as many with one d electron or a mixed valence are.", "The onsets share the error of HSE06's gap. In our tests on 44 magnetic insulators of 3d metals, HSE06 missed the measured gap, mostly an edge of absorption, by 0.7 eV on average, and was usually too wide.", "The remaining notes are on the crystal's structure and ground state.", "In our tests on oxides of divalent Mn or Ni, the gap in r²SCAN with a U was mostly too narrow, by up to 1.8 eV.", "r²SCAN+U can choose the wrong magnetic order, or give one to a crystal that really has none."], "caution": "Some of these results are doubtful; see the notes after them.", "values": {"refractive_index_at_long_wavelengths": 3.6, "electronic_permittivity": 13.4, "refractive_index_at_589_nm": 3.94, "refractive_index_at_589_nm_by_polarisation": {"at 24° from c": 4.62, "along b": 3.61, "at 40° from a": 3.55}, "birefringence_at_long_wavelengths": 1.48, "birefringence_at_589_nm": 1.065, "abbe_number": null, "onset_of_direct_absorption_at_1_per_μm_eV": 1.03, "onset_above_band_gap_eV": 0.03, "onset_of_direct_absorption_at_10_per_μm_eV": 1.41, "direct_absorption_at_589_nm_per_μm": 46, "efficiency_of_an_ideal_solar_cell_0.5_μm_thick_by_direct_absorption_percent": 29.3}, "structure": {"cell": {"a": 12.519, "b": 7.043, "c": 5.358, "beta": 105.96}, "sites": [["Ni", "4e", 0, 0.1075, 0.25], ["Pd", "8f", 0.2474, 0.3236, 0.2208], ["Se", "4e", 0, 0.6885, 0.25], ["O", "8f", 0.0827, 0.1321, 0.6528], ["O", "8f", 0.0858, 0.2862, 0.1046], ["O", "8f", 0.22, 0.419, 0.5767]], "relaxed_in": "r²SCAN+U (U = 2.4 eV on Ni)", "starting_structure": "a calculated one from the Alexandria database"}, "ground_state": {"method": "r²SCAN+U", "program": "dft", "energy_above_hull_meV_per_atom": 116, "magnetic_order": "antiferromagnetic"}, "notes_on_the_results": {"notes": ["Every transition is moved up by 0.53 eV, which makes the least direct gap 1.00 eV, as in HSE06. That is also its band gap.", "The transition across r²SCAN+U's least direct gap is weak: its Kane energy 2|p|²/m is 0.01 eV, as a mean over polarisations. The first transition at that point whose mean Kane energy is 1 eV or more lies 1.17 eV higher.", "Some polarisation reaches 1 per μm at 1.00 eV, and at 1.44 eV all of them do, a spread of 0.44 eV. The first polarisation lies along b and the last nearly perpendicular to the bc plane, 89° apart.", "Up to 8 eV, the mean ε₂, smoothed by 0.1 eV, has a peak of 19 at 2.1 eV.", "Light of 589 nm lies above the direct gap, so the index there is the real part of a complex one, which we haven't tested and which can change fast with the wavelength. The mean index doesn't rise from 656 nm to 486, where it is 3.92 and 2.50, so it has no Abbe number.", "The mean indices, the absorption, its onsets and the efficiency are from n and k averaged over the three principal polarisations, whose permittivities are the eigenvalues of the complex tensor. The electronic permittivity is the mean of those eigenvalues in the static limit, and so needn't be the mean index squared. At 589 nm the three polarisations have indices of 3.30, 3.61 and 4.92, and coefficients 4πk/λ of 9.6, 40 and 90 per μm. The principal polarisations aren't all linear here, so their indices differ from those of linear ones, which give the birefringence. The onsets that are given for single polarisations are for linear ones, which needn't be these. Where the polarisations differ much, a real film or powder can be far from their mean, depending on its grains' size and orientation.", "Sunlight (AM1.5G) offers 48.4 mA/cm² above the band gap of 1.00 eV, of which a film 500 nm thick on a mirror, with no reflection at its front, absorbs 45.1. With only the radiative loss of a perfect absorber with that gap, a film's efficiency would be 29.3%. That is as uncertain as the absorption near the edge.", "The shift exceeds the gap that it corrects, so the strength of the absorption near the edge is uncertain. Where that absorption is strong, the index is uncertain too, even at long wavelengths. In a magnet one shift for all transitions is crude, and those within an ion's own shell, which colour many such crystals, are missing."]}, "run_times": {"this_property": ["HSE06 single point with band energies, 2 runs (40 atoms, 18 k-points, bands at 10 k-points, spin-polarised): 91 s to 1.7 min each on 32 vCPUs (AMD EPYC).", "PBEsol+U single point, 2 runs (40 atoms, 8 k-points, spin-polarised): 14 to 16 s each on 4 vCPUs (AMD EPYC).", "PBEsol+U search for the lowest filling of the orbitals (40 atoms, 8 k-points, spin-polarised, light settings): 47 s on 4 vCPUs (AMD EPYC).", "r²SCAN+U single point with independent-particle optics (40 atoms, 120 k-points, 377 bands, k·p interpolation between the k-points, spin-polarised): 6.2 min on 16 vCPUs (AMD EPYC).", "r²SCAN+U single point with independent-particle optics (40 atoms, 120 k-points, 1 k-point for the optics, 105 empty bands, spin-polarised): 2.5 min on 16 vCPUs (AMD EPYC).", "Together these used 4.1 vCPU-hours."]}}